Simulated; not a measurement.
{"formula": "LaSnO", "space_group": "P4/nmm", "property": "plasma frequency and Fermi velocity", "method": {"name": "r²SCAN", "program": "The DFT code and BoltzTraP2 26.3.1", "known_error": "In our tests on 28 metals, its plasma frequencies missed the measured ones by 13% in the median and were mostly too high, most of all in the magnets Fe and FeSn, at 1.7 and 2.6 times the measured."}, "notes": ["BoltzTraP2 interpolated the bands from 147 irreducible k-points. The sums over the Fermi surface are at 300 K, without spin–orbit coupling. The plasma frequency is Drude's, unscreened. All electrons are taken to have one mean free path λ, which isn't calculated. Correlations that make electrons heavier are left out."], "structure": {"origin_choice": 2, "cell": {"a": 4.091, "c": 8.41}, "sites": [["La", "2c", 0.25, 0.25, 0.1432], ["Sn", "2c", 0.25, 0.25, 0.5702], ["O", "2a", 0.75, 0.25, 0]], "relaxed_in": "r²SCAN", "starting_structure": "a calculated one from the Alexandria database"}, "values": {"plasma_frequency_eV": 4.44, "rms_fermi_velocity_1e5_m_per_s": 9.23, "resistivity_times_mean_free_path_1e-16_ohm_m2": 25.4, "lowest_plasma_frequency_eV": 1.23, "highest_plasma_frequency_eV": 5.37, "resistivity_times_mean_free_path_along_best_axis_1e-16_ohm_m2": 18.1, "resistivity_times_mean_free_path_along_worst_axis_1e-16_ohm_m2": 131}, "ground_state": {"method": "r²SCAN", "program": "dft", "energy_above_hull_meV_per_atom": 0, "magnetic_order": "none"}, "notes_on_the_results": {"notes": ["The plasma frequency is 5.37 eV in the ab plane and 1.23 along c, with a root mean square of 4.44.", "The resistivity times λ is 18.1 × 10⁻¹⁶ Ω m² in the ab plane and 131 along c, with a harmonic mean of 25.4."]}, "run_times": {"this_property": ["r²SCAN single point with band energies, 2 runs (6 atoms, 294 k-points): 13 s (bands at 65 k-points) and 14 s (bands at 147 k-points) on 4 vCPUs (AMD EPYC).", "r²SCAN single point with band energies (6 atoms, 294 k-points, bands at 320 k-points): 8 s on 16 vCPUs (AMD EPYC).", "BoltzTraP2, band interpolation and Boltzmann transport, 2 runs (6 atoms, 4 bands): 7 s (65 irreducible k-points) and 8 s (147 irreducible k-points) on 4 vCPUs (AMD EPYC).", "Together these used 4.9 vCPU-minutes."]}}